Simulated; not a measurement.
{"formula": "La5PdCu2", "space_group": "I4/mcm", "property": "relaxed structure and formation energy", "method": {"name": "r²SCAN", "program": "dft", "known_error": "On alloys and other crystals with few anions or none in our tests, it missed measured formation enthalpies by 0.05 eV per atom and volumes by 1.5% on average. Its competing phases and elements may have used any of our builds. Put on one zero, their energies agreed within 0.13 meV per atom in nine of ten, but about one magnetic run in fifty ended in another state."}, "notes": ["A learned potential took the relaxation's first steps, and DFT finished it. No distortion of lower symmetry was looked for, except any that an order of spins or orbitals brings, so the crystal may be unstable against one.", "In our tests the cohesive energies of 22 transition metals missed by 0.4 eV per atom on average, and a compound carries its elements' errors in proportion.", "The states at the Fermi level are averaged over about 0.1 eV.", "A label such as La1 counts that element's sites, in the structure's order.", "The formation energy is relative to double hcp La, fcc Pd (ferromagnetic in r²SCAN, unlike the real metal; the moments lower that metal by about 10 meV per Pd atom) and fcc Cu.", "Our list of phases has no other structure of this formula, so none was compared."], "structure": {"cell": {"a": 7.381, "c": 16.344}, "sites": [["La", "4c", 0, 0, 0], ["La", "16l", 0.1719, 0.6719, 0.1503], ["Pd", "4a", 0, 0, 0.25], ["Cu", "8h", 0.3844, 0.8844, 0]], "relaxed_in": "r²SCAN", "before_relaxation": {"source": "a calculated one from the Alexandria database", "space_group": "I4/mcm", "cell": {"a": 7.395, "c": 16.247}, "sites": [["La", "4c", 0, 0, 0], ["La", "16l", 0.1678, 0.6678, 0.1504], ["Pd", "4a", 0, 0, 0.25], ["Cu", "8h", 0.3819, 0.8819, 0]]}}, "values": {"formation_energy_eV_per_atom": -0.253, "energy_above_hull_meV_per_atom": 52, "cohesive_energy_eV_per_atom": 4.2, "band_gap_eV": 0.0, "states_at_fermi_level_per_eV_per_atom": 0.95, "unenhanced_sommerfeld_coefficient_mJ_per_K2_per_mol_of_atoms": 2.24, "density_g_per_cm3": 6.92, "volume_Å3_per_atom": 27.82, "magnetic_order": "antiferromagnetic", "kind_of_order_is_decided_in_this_method": true, "net_moment_μB_per_formula_unit": 0.0, "dimensions_of_bonding": 3, "is_polar": false, "nearest_neighbours_Å": {"Cu–Cu": 2.41, "La–Cu": 2.96, "La–Pd": 3.18}, "neighbours": {"La1": "4 Cu at 2.96 Å and 8 La at 3.68 Å", "La2": "2 Pd at 3.18 Å, 3 Cu (2 at 3.27 and 1 at 3.31 Å) and 10 La at 3.59 to 4.13 Å", "Pd": "8 La at 3.18 Å [square antiprism]", "Cu": "1 Cu at 2.41 Å and 8 La (2 at 2.96, 4 at 3.27 and 2 at 3.31 Å)"}, "lowest_mixture_of_other_formulas": [{"formula": "La7Pd3", "space_group": "P6_3mc", "share_of_atoms": 0.417, "formation_energy_eV_per_atom": -0.534, "structure_is_from": "the Materials Project"}, {"formula": "LaCu", "space_group": "Pnma", "share_of_atoms": 0.333, "formation_energy_eV_per_atom": null, "structure_is_from": "the Materials Project"}, {"formula": "La2Cu", "space_group": "Pnma", "share_of_atoms": 0.25, "formation_energy_eV_per_atom": null, "structure_is_by_analogy": true}], "energy_above_that_mixture_meV_per_atom": 52}, "notes_on_the_results": {"notes": ["The hull is built from a list of measured and predicted phases of these elements, in the same method. Most of those were relaxed by a learned potential and then loosely by DFT, which in a few left the potential's cell as it was. Unlike the crystal, the competing phases and elements weren't searched for opposed orders of spins that no one atom holds, which could lower some of them.", "Each spin is spread over several atoms or lies between them. The spin density's absolute value adds up to 1.75 μB per formula unit, and the moments within atomic spheres, without their signs, to 0.12. The state that counts as parallel spins has a net moment of 1.86 μB per formula unit. DFT often gives a metal weak moments that the real one lacks, so this one's may not be real."]}, "run_times": {"relaxation_and_ground_state": ["The learned potential PET-MAD, first guess at the structure, which DFT may not use (16 atoms): 15 s on 4 vCPUs (AMD EPYC).", "r²SCAN single point, 6 runs (16 atoms): from 13 s (75 k-points, light settings) to 85 s (75 k-points, spin-polarised, light settings) on 4 vCPUs, summing to 4.5 min.", "r²SCAN single point, 27 runs (spin-polarised): from 27 s to 3.6 min (both of those: 16 atoms, 75 k-points, light settings) on 16 vCPUs, summing to 34 min.", "r²SCAN relaxation, 3 runs (16 atoms, 5×5×5 k-mesh): from 13 s (4 steps) to 25 s (spin-polarised, 6 steps) on 16 vCPUs (AMD EPYC), summing to 58 s.", "r²SCAN single point, 15 runs (spin-polarised): from 36 s (16 atoms, 32 k-points, light settings) to 5.5 min (32 atoms, 100 k-points) on 4 vCPUs (Intel Xeon), summing to 46 min.", "r²SCAN single point, 2 runs (spin-polarised): 2.4 min (32 atoms, 100 k-points) and 2.8 min (16 atoms, 512 k-points) on 16 vCPUs (Intel Xeon).", "r²SCAN single point, 3 runs (32 k-points, spin-polarised, light settings): from 6.2 min (16 atoms) to 2.0 h (32 atoms) on 4 vCPUs (Intel Xeon), summing to 3.7 h.", "r²SCAN relaxation (16 atoms, 5×5×5 k-mesh, spin-polarised, 4 steps): 3.9 min on 4 vCPUs (Intel Xeon).", "r²SCAN single point with band energies (16 atoms, 200 k-points, bands at 102 k-points, spin-polarised): 8.3 min on 4 vCPUs (Intel Xeon).", "Together these used 30 vCPU-hours."]}}